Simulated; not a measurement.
{"formula": "Bi3O4F", "space_group": "P2/c", "property": "Seebeck coefficient against doping and temperature", "of": {"carriers": "electrons"}, "method": {"name": "Boltzmann equation at a constant relaxation time, on HSE06's bands with spin–orbit coupling, as our own script fitted them to its levels and r²SCAN's", "program": "The DFT code and BoltzTraP2 26.3.1", "known_error": "In our only tests with gaps over 1 eV in r²SCAN, on three oxides and TiCoSb, whose gaps reach 2.2 eV, it fell short of all 14 measured coefficients, typically by a third. Our checks add no k-points between the lines that a note describes, so a value can occasionally be off by several times what they show, above all where many bands cross near an edge, as in a supercell."}, "notes": ["Each mass is that of one parabolic band with as many electrons and the same conductivity or Seebeck coefficient.", "The values without an axis are for grains of all orientations side by side. In so low a symmetry the axes are the conductivity's principal ones, which are found anew at each doping and temperature.", "While one sign of carrier conducts, the coefficient depends on how the relaxation time changes with energy, and not on its length. The second set of values has scattering in proportion to the density of states, which in doped crystals missed measurements by more, nearly always falling short, and sometimes had the wrong sign.", "Doping only moves the Fermi level in the static crystal's bands, which is crude at 10²¹ per cm³. Phonon drag and polarons are left out, and whether the crystal can be so doped or so heated isn't calculated.", "The remaining notes are on the crystal's structure and ground state.", "With spin–orbit coupling a gap in r²SCAN is usually too narrow, so it needn't be nearer the real one than the gap without."], "caution": "Some of these results are doubtful; see the notes after them.", "structure": {"cell": {"a": 9.195, "b": 5.624, "c": 5.659, "beta": 98.47}, "sites": [["Bi", "2e", 0, 0.2003, 0.25], ["Bi", "4g", 0.3105, 0.2906, 0.8671], ["O", "4g", 0.1305, 0.082, 0.949], ["O", "4g", 0.2134, 0.4336, 0.534], ["F", "2f", 0.5, 0.3896, 0.25]], "relaxed_in": "r²SCAN", "starting_structure": "a calculated one from the Materials Project"}, "values": {"net_doping_per_cm3": [1e+18, 1e+19, 1e+20, 1e+21], "seebeck_coefficient_microvolt_per_K": {"300 K": [-429, -236, -86, -49], "600 K": [-536, -341, -170, -84], "900 K": [-621, -424, -241, -112]}, "seebeck_coefficient_with_scattering_by_density_of_states_microvolt_per_K": {"300 K": [-378, -188, -40, 41], "600 K": [-463, -267, -88, 29], "900 K": [-525, -328, -140, 4]}, "seebeck_coefficient_by_axis_microvolt_per_K": {"best conducting": {"300 K": [-424, -232, -80, -47], "600 K": [-529, -334, -164, -80], "900 K": [-616, -420, -238, -118]}, "second": {"300 K": [-433, -241, -92, -53], "600 K": [-544, -349, -177, -90], "900 K": [-626, -430, -246, -110]}, "third": {"300 K": [-431, -239, -88, -48], "600 K": [-538, -342, -170, -79], "900 K": [-619, -422, -239, -107]}}, "conductivity_over_relaxation_time_1e18_per_ohm_m_s": {"300 K": [0.045, 0.44, 4.0, 24], "600 K": [0.039, 0.39, 3.5, 21], "900 K": [0.03, 0.3, 2.7, 17]}, "conductivity_over_relaxation_time_by_axis_1e18_per_ohm_m_s": {"best conducting": {"300 K": [0.057, 0.56, 4.7, 27], "600 K": [0.047, 0.46, 4.0, 23], "900 K": [0.035, 0.35, 3.1, 20]}, "second": {"300 K": [0.044, 0.44, 4.1, 25], "600 K": [0.04, 0.4, 3.7, 23], "900 K": [0.032, 0.32, 3.0, 19]}, "third": {"300 K": [0.035, 0.34, 3.2, 18], "600 K": [0.031, 0.3, 2.8, 16], "900 K": [0.024, 0.23, 2.1, 13]}}, "fermi_level_above_the_conduction_band_bottom_eV": {"300 K": [-0.06, 0.0, 0.12, 0.33], "600 K": [-0.19, -0.07, 0.08, 0.3], "900 K": [-0.35, -0.17, 0.02, 0.26]}, "conductivity_mass_in_electron_masses": {"300 K": [0.63, 0.63, 0.7, 1.2], "600 K": [0.72, 0.73, 0.8, 1.4], "900 K": [0.94, 0.94, 1.0, 1.6]}, "seebeck_mass_in_electron_masses": {"300 K": [0.6, 0.61, 0.65, 1.7], "600 K": [0.7, 0.71, 0.79, 1.5], "900 K": [0.89, 0.9, 0.98, 1.4]}, "highest_power_factor_over_relaxation_time_1e10_W_per_m_K2_s": {"300 K": 5.8, "600 K": 15, "900 K": 23}, "doping_at_that_power_factor_per_cm3": {"300 K": 1e+21, "600 K": 8e+20, "900 K": 7e+20}, "seebeck_coefficient_at_that_power_factor_microvolt_per_K": {"300 K": -49, "600 K": -89, "900 K": -132}, "with_a_coefficient_of_at_least_100_microvolt_per_K": {"highest_power_factor_over_relaxation_time_1e10_W_per_m_K2_s": {"300 K": 3.2, "600 K": 14}, "doping_at_that_power_factor_per_cm3": {"300 K": 4e+19, "600 K": 6e+20}, "seebeck_coefficient_at_that_power_factor_microvolt_per_K": {"300 K": -131, "600 K": -100}}, "gap_of_these_bands_eV": 3.18}, "ground_state": {"method": "r²SCAN", "program": "dft", "energy_above_hull_meV_per_atom": 14, "magnetic_order": "none"}, "notes_on_the_results": {"notes": ["The bands are r²SCAN's, corrected by a fit to HSE06's own levels at 36 k-points. Near the edges the fit misses a point that is left out of it by about 3 meV, on average.", "The bands have a gap of 3.18 eV, against a gap of 2.56 eV in r²SCAN with spin–orbit coupling.", "Within 0.3 eV of their bottom, the conduction bands have minima at the zone-boundary point k = (0.5, 0, 0) (one valley) and at the zone-boundary point k = (0.5, 0, 0) (one valley, 0.17 eV higher). Here k is in the reciprocal axes of the conventional cell. Valleys with a barrier of under 15 meV between them count as one. Where two bands cross, the interpolation can make the crossing look like a valley.", "The sums count the calculated bands' states within 1.2 eV of the band edges, with BoltzTraP2's limit on the Fermi function's argument (fd._FD_XMAX) set to 60. For the second set, our script finds the mean squared velocity at each energy in bins of 0.005 meV, on up to eight randomly shifted k-meshes.", "BoltzTraP2 interpolated the bands from 974 k-points that symmetry leaves distinct, and misses further points near the edges by about 1 meV. The crystal's lattice planes lie up to 9.1 Å apart, so each k-point near a band edge was put on a line of 16 across the zone, at right angles to those planes. As a check, the sums were repeated with lines of half as many, and with a Fourier series that is smoother from one line to the next, each time with other random shifts. That changes the given tables of Seebeck coefficients and conductivities by 1% or less, with a coefficient's size taken as at least 86 μV/K and at most 500.", "The highest power factor is sought among the dopings of 10¹⁷ to 10²¹ per cm³ that give the coefficient the carriers' own sign, and leave the Fermi level within 0.5 eV of the gap. At 300 K it is still rising at one of those limits. At 300 and 600 K its coefficient is under 100 μV/K in size, so the carriers' own conduction of heat would leave a poor thermoelectric.", "The remaining notes are on the crystal's structure and ground state.", "Learned potentials relaxed some other structures of this formula and put them higher, and DFT didn't calculate them, so one may still be lower.", "Without spin–orbit coupling, a wide gap in r²SCAN of an oxide of Bi is typically within about 10% of the measured edge of absorption."]}, "run_times": {"this_property": ["r²SCAN+SOC single point with band energies, 6 runs (16 atoms, 36 k-points): from 12 s (bands at 6 k-points) to 35 s (bands at 63 k-points) on 16 vCPUs (AMD EPYC), summing to 2.5 min.", "Gaussian-process model of a hybrid's correction to the bands, 3 runs: 1 s each on 4 vCPUs (Intel Xeon), summing to 3 s.", "HSE06+SOC single point with band energies, 2 runs (16 atoms, 12 k-points, light settings): 98 s (bands at 12 k-points) and 2.2 min (bands at 18 k-points) on 16 vCPUs (AMD EPYC).", "r²SCAN+SOC single point with band energies, 9 runs (16 atoms, 36 k-points): from 32 s to 8.0 min (both of those: bands at 90 k-points) on 16 vCPUs (Intel Xeon), summing to 24 min.", "BoltzTraP2, band interpolation and Boltzmann transport, 3 runs (16 atoms, 8 bands): from 16 s (491 irreducible k-points) to 22 s (974 irreducible k-points) on 4 vCPUs (AMD EPYC), summing to 59 s.", "BoltzTraP2, band interpolation and search for valleys (16 atoms, 8 bands, 171 irreducible k-points): 4 s on 4 vCPUs (AMD EPYC).", "Together these used 8.2 vCPU-hours."]}}